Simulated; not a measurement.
{"formula": "Mg8AuZn2", "space_group": "C2/m", "property": "Bader charges", "method": {"name": "r²SCAN, with Bader's analysis of the density", "program": "our DFT code", "known_error": "In our tests on over 100 crystals, our DFT code's and VASP's mean charges of an element differed by 0.01 e in the median, and by about 0.3 e at most, in perchlorates, where our DFT code's match a calculation with all the electrons."}, "notes": ["Sites are numbered by element in the order of the structure's list, and are given only where an element's atoms differ by 0.05 e or more.", "A Bader charge is not an oxidation state: in a salt it's usually smaller, and in an alloy it also counts how the atoms share the space.", "Our own script averages the atoms' charges, and gives any maximum of the density on a bond between two like atoms of a non-metal or metalloid to those atoms.", "Electrons between the atoms, as in an electride, count as an atom's unless the density has a maximum there.", "The values leave out spin–orbit coupling."], "structure": {"cell": {"a": 15.45, "b": 4.598, "c": 6.654, "beta": 113.22}, "sites": [["Mg", "4i", 0.1029, 0, 0.4422], ["Mg", "4i", 0.166, 0, 0.9334], ["Mg", "4i", 0.3123, 0, 0.7352], ["Mg", "4i", 0.4784, 0, 0.2252], ["Au", "2a", 0, 0, 0], ["Zn", "4i", 0.319, 0, 0.325]], "relaxed_in": "r²SCAN", "starting_structure": "a calculated one from the Alexandria database"}, "values": {"mean_charges_e": {"Mg": 1.38, "Au": -4.05, "Zn": -3.5}, "charges_of_unlike_sites_e": {"Mg1": 1.36, "Mg2": 1.42, "Mg3": 1.36, "Mg4": 1.39}, "mean_basin_volumes_Å3": {"Mg": 8.4, "Au": 53.5, "Zn": 48.2}}, "ground_state": {"method": "r²SCAN", "program": "our DFT code", "energy_above_hull_meV_per_atom": 38, "magnetic_order": "none"}, "run_times": {"this_property": ["Our DFT code, r²SCAN single point with Bader charges (11 atoms, 432 k-points): 14 s on 16 vCPUs (AMD EPYC)."]}}